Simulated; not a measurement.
{"formula": "BaPd4Zn8", "space_group": "I4/mmm", "property": "optical response and colour of a metal", "method": {"name": "r²SCAN", "program": "dft", "known_error": "In our tests on 21 metals, its reflectance near 633 nm missed the measured one by 4 percentage points in the median, but by 19 to 28 in copper, TiN and AuAl₂, and in an earlier test by 38 in VN."}, "notes": ["The spectrum is that of independent particles, without local fields or spin–orbit coupling. The free electrons' damping isn't calculated, but taken as 0.1 eV. The transitions between bands are smeared by 0.1 eV, and their lifetimes, which would smooth peaks and dips, are left out.", "A reflectance is a flat surface's at normal incidence, and the colour is that of its mirror reflection in daylight. They and ε are means over polarisations. The film is free-standing and has that mean ε, and the sunlight is AM1.5G. The sphere is far smaller than the wavelength, and a value for a range is a mean over photon energy. The dip is the lowest clear local minimum from 390 to 750 nm, and its place is only rough.", "The lowest plasmon is taken as the first energy at which ε₁ rises through zero with an ε₂ under 2, or under 5 if that zero is sharp. The strongest peak of energy loss can lie far higher. Over 8 eV ε₁ often grazes zero, so the plasmon can be many eV wide, and another zero could have counted. Its energy hasn't been tested against measurement."], "structure": {"cell": {"a": 8.92, "c": 5.453}, "sites": [["Ba", "2a", 0, 0, 0], ["Pd", "8f", 0.25, 0.25, 0.25], ["Zn", "8i", 0.3543, 0, 0], ["Zn", "8j", 0.2627, 0.5, 0]], "relaxed_in": "r²SCAN", "starting_structure": "a guess, made by putting other elements into a known structure and scaling its cell"}, "values": {"unscreened_plasma_energy_of_free_electrons_eV": 5.26, "least_unscreened_plasma_energy_over_polarisations_eV": 3.52, "polarisation_of_plasmon_and_onset": "across c", "lowest_plasmon_eV": 10.84, "interband_onset_eV": null, "reflectance_percent": {"450 nm": 51, "550 nm": 66, "633 nm": 67, "650 nm": 67}, "permittivity_at_633_nm": {"ε1": -9.3, "ε2": 13}, "dip_in_reflectance": {"wavelength_nm": 420, "reflectance_percent": 47}, "interband_ε2": {"0.5 eV": 111, "0.75 eV": 52, "1 eV": 32, "1.25 eV": 20, "1.5 eV": 15, "2 eV": 13, "3 eV": 9.9, "5 eV": 5.1}, "plasmonic_quality_−ε1/ε2_at_633_nm": 0.73, "colour_CIELAB": {"L*": 85, "a*": -3, "b*": 13, "C*": 13}, "sunlight_absorbed_by_an_opaque_piece_percent": 30, "daylight_through_a_10_nm_film_percent": 35, "width_of_hyperbolic_range_eV": 0.0, "absorption_of_a_small_sphere_in_water_um2_per_um3": {"400 to 700 nm": 23, "700 to 1350 nm": 4.1}, "mean_interband_ε2_from_800_to_2500_nm": 39}, "ground_state": {"method": "r²SCAN", "program": "dft", "energy_above_hull_meV_per_atom": 91, "magnetic_order": "none"}, "notes_on_the_results": {"notes": ["The free electrons' plasma energy is 5.26 eV (5.9 across c and 3.5 along c). The plasmon is given for light polarised across c, where the crystal conducts best. With the transitions between bands, the lowest plasmon lies at 10.84 eV, where that polarisation's ε₁ rises through zero and ε₂, with the free electrons' part, is 1.5.", "For light polarised across c, the ε₂ of the transitions between bands is already over 1 at 0.3 eV, the lowest energy that is looked at, so no onset is given. A clear window, in which it stays under 1 just above the plasmon, is looked for only where the plasmon lies under 5 eV.", "At 633 nm, by axis, ε is −15 + 11i across c and 2.2 + 17i along c. Depending on the polarisation, it reflects 76% across c and 49% along c, a contrast of 27 points.", "The absorption of a small sphere of it in water has no strong, clear peak between 0.5 and 5 eV, but rises to 92 μm² per μm³ by 5 eV. The sphere's plasmon needs ε₁ near −3.5 and a small ε₂.", "From 1.77 eV to 2.06 eV, ε₁ is negative for one polarisation and positive for another, and that is the widest of several such stretches. But to count as hyperbolic it has to be larger in size than ε₂ in both, and no such range is 0.05 eV wide. Within that stretch it comes nearest at 1.92 eV, where ε is −16 + 11i across c and 2.3 + 16i along c."]}, "run_times": {"this_property": ["r²SCAN single point with independent-particle optics (13 atoms, 320 k-points, 80-point k-mesh for the optics, 180 bands, k·p interpolation between the k-points): 2.5 min on 4 vCPUs (AMD EPYC)."]}}